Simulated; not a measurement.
{"formula": "LiSr2Co2N3", "space_group": "C2/c", "property": "refractive index and optical absorption", "method": {"name": "r²SCAN by independent particles, moved to HSE06's gap, without excitons, local fields, phonons or spin–orbit coupling", "program": "dft", "known_error": "We have no test on magnets, and in our tests on 54 other crystals with direct gaps over 1.2 eV, it missed the refractive index measured below the gap by 3% on average."}, "notes": ["HSE06 can open a false gap in a magnetic chalcogenide, pnictide or intermetallic compound of V, Cr, Fe, Co or Ni that is really a metal, or make a real gap far too wide: in one of our tests three times the measured one.", "The onsets share the error of HSE06's gap. In our tests on 44 magnetic insulators of 3d metals, HSE06 missed the measured gap, mostly an edge of absorption, by 0.7 eV on average, and was usually too wide.", "Coordinates of k are in the reciprocal axes of the conventional cell.", "The remaining notes are on the crystal's structure and ground state.", "r²SCAN can choose the wrong magnetic order, or give one to a crystal that really has none."], "caution": "Some of these results are doubtful; see the notes after them.", "values": {"refractive_index_at_long_wavelengths": 2.8, "electronic_permittivity": 7.82, "refractive_index_at_589_nm": 3.69, "refractive_index_at_589_nm_by_polarisation": {"at 41° from c": 2.92, "along b": 3.66, "at 38° from a": 4.34}, "birefringence_at_long_wavelengths": 0.779, "birefringence_at_589_nm": 1.417, "abbe_number": null, "onset_of_direct_absorption_at_1_per_μm_eV": 2.03, "onset_above_band_gap_eV": 0.11, "onset_of_direct_absorption_at_10_per_μm_eV": 2.27, "direct_absorption_at_589_nm_per_μm": 3.6, "efficiency_of_an_ideal_solar_cell_0.5_μm_thick_by_direct_absorption_percent": 20.6}, "structure": {"cell": {"a": 6.429, "b": 11.218, "c": 6.564, "beta": 93.79}, "sites": [["Li", "4e", 0, 0.1841, 0.25], ["Sr", "8f", 0.2471, 0.0673, 0.9025], ["Co", "8f", 0.1288, 0.2895, 0.6106], ["N", "4e", 0, 0.5931, 0.25], ["N", "8f", 0.1336, 0.1368, 0.5183]], "relaxed_in": "r²SCAN", "starting_structure": "a guess, made by putting other elements into another crystal's structure, and relaxing or resizing it with learned potentials"}, "ground_state": {"method": "r²SCAN", "program": "dft", "energy_above_hull_meV_per_atom": 0, "magnetic_order": "antiferromagnetic"}, "notes_on_the_results": {"notes": ["Every transition is moved up by 1.27 eV, which makes the least direct gap 2.01 eV, as in HSE06. The band gap in HSE06 is 1.91 eV, and without phonons nothing is absorbed between the two.", "The transition across r²SCAN's least direct gap, at a point near k = (0.44, 0, −0.5), is weak: its Kane energy 2|p|²/m is 0.05 eV, as a mean over polarisations. No transition at that point up to 3.0 eV higher has a mean Kane energy of 1 eV.", "Some polarisation reaches 1 per μm at 2.01 eV, and at 2.10 eV all of them do, a spread of 0.09 eV. The first polarisation lies along b and the last at 19° from c, 90° apart.", "Up to 9 eV, the mean ε₂, smoothed by 0.1 eV, has peaks of 8.1 at 2.5 eV, 11 at 3.6 eV and 6.8 at 6.0 eV.", "Light of 589 nm lies above the direct gap, so the index there is the real part of a complex one, which we haven't tested and which can change fast with the wavelength. The mean index doesn't rise from 656 nm to 486, where it is 3.29 and 3.18, so it has no Abbe number.", "Sunlight (AM1.5G) offers 16.6 mA/cm² above the band gap of 1.91 eV, of which a film 500 nm thick on a mirror, with no reflection at its front, absorbs 13.9 by direct transitions. With only the radiative loss of a perfect absorber with that gap, a film's efficiency would be 20.6%. That is as uncertain as the absorption near the edge.", "The shift exceeds the gap that it corrects, so the strength of the absorption near the edge is uncertain. Where that absorption is strong, the index is uncertain too, even at long wavelengths. In a magnet one shift for all transitions is crude, and those within an ion's own shell, which colour many such crystals, are missing.", "The remaining notes are on the crystal's structure and ground state.", "Without a U, the gap in r²SCAN of a compound with moments on an open d shell can be several times too narrow."]}, "run_times": {"this_property": ["HSE06 single point with band energies (16 atoms, 36 k-points, bands at 6 k-points, spin-polarised): 2.2 min on 16 vCPUs (Intel Xeon).", "r²SCAN single point with independent-particle optics (16 atoms, 180 k-points, 90-point k-mesh for the optics, 162 bands, k·p interpolation between the k-points, spin-polarised): 94 s on 16 vCPUs (Intel Xeon).", "r²SCAN single point with independent-particle optics (16 atoms, 180 k-points, 1 k-point for the optics, 62 empty bands, spin-polarised): 87 s on 16 vCPUs (AMD EPYC).", "Together these used 83 vCPU-minutes."]}}